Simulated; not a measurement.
{"subject": "Diffusion of one Co adatom on Mo(110) with Mg in a quarter of its top layer", "series": ["Adatoms on Mo(110) with Mg in a quarter of its top layer, in which the adatom changes", "Co adatoms on Mo(110), with a solute in a quarter of its top layer, in which the solute changes"], "substrate": "The cell has Mg₄Mo₆₀ and one adatom, in 10.89 × 10.89 Å at 109°, and is 22.2 Å high. It was cut from the bcc crystal (a = 3.143 Å in r²SCAN+rVV10), with close-packed rows along x, and its lowest 32 atoms are held. The added element's arrangement is a chosen model, p(2×2), and wasn't compared with others, such as mixed, clustered or misfitted ones. The clean slab was relaxed in each semilocal method, also from one random shake, which found nothing lower by over 0.02 eV. No other reconstruction was tried, whatever the real face does.", "method": {"r²SCAN+rVV10": "Plane-wave PAW in the DFT code, with a cutoff of 510 eV (the middle of a smooth one), 3 × 3 k-points centred on Γ, Gaussian smearing of 0.15 eV extrapolated to zero, and a dipole correction. Spin is collinear, with a free moment. Each site and saddle is converged to 0.03 eV/Å on DFT's own forces, and each saddle's DFT curvature along its path is negative or nearly zero, unless a doubt says otherwise. Forces had an SCF tolerance of 1e-6 eV an atom, which is looser than the default. Each energy had the default, and the program's search for lower electronic states.", "PBEsol": "Converged in the same way at its own lattice constant (-0.4%), with a cutoff of 420 eV. Its points began at r²SCAN+rVV10's, and it had no search of its own for other sites or paths.", "RPBE": "Converged in the same way at its own lattice constant (+1.0%), with a cutoff of 420 eV. Its points began at r²SCAN+rVV10's, and it had no search of its own for other sites or paths.", "search": "The learned potential PET-OMat-S v1.0.0, corrected to this case's 23 r²SCAN+rVV10 points, proposed the structures. From 14 unlike places it found 1 site and traced 3 paths between sites, and 2 exchanges with one surface atom, of which DFT followed the lowest if it came within about 0.6 eV of the hops. Every energy here is DFT's, but which sites a saddle joins, and the stability of each point in other directions, rest on that corrected potential. An exchange that DFT didn't follow can still end far below the adatom's lowest site.", "left_out": "The energies have no zero-point or thermal part, and no spin–orbit coupling. The cell is neutral, and the surface has no defects but those named."}, "known_errors": ["No measurement on a strained, capped, alloyed or partly covered metal was compared. Against 87 measured barriers on flat faces, mostly of metals, r²SCAN+rVV10's median error is 26% (0.08 eV), more often too high than too low, which misses our mark of 20%. Between cases that share an adatom or a substrate and differ by over 0.1 eV, it has the right order in 169 of 186 pairs, with a mean error of 47% of the mean difference. The measurements have errors too, and those of different laboratories sometimes differ severalfold. On the 67 that all three have, the median errors are 25% in r²SCAN+rVV10, 26% in PBEsol and 19% in RPBE.", "Against 26 measured adsorption energies of metal atoms, nearly all on metals, r²SCAN+rVV10's median error is 26% (0.53 eV; always guessing the measured median gives 15%), and it binds too strongly in 21. That misses our mark of 10%.", "A harder search from other starts, begun on another potential, was made for 24 random cases of this sort. It changed none of 31 barriers by over 0.03 eV, and 2 more had a value in only one of the searches. Rearranged structures are only met by chance, and it met one over 0.1 eV below the usual search's lowest in 1 of those cases. In one its lowest site was 1.6 eV (20%) higher.", "In 15 random cases on flat metals, two more layers with a finer k-mesh and more vacuum changed barriers by a mean of 0.01 eV (2% of their mean size) and at most 0.03 eV, and adsorption energies by a mean of 0.04 eV (1% or less of their mean size) and at most 0.14 eV. In 1 case the larger cell gave no barrier. In one more the two cells' lowest sites were unlike structures, 2.8 eV apart.", "In 11 random cases on flat metals, a wider cell changed barriers by a mean of 0.01 eV (3% of their mean size) and at most 0.07 eV, and adsorption energies by a mean of 0.04 eV (1% of their mean size) and at most 0.11 eV. In one more the two cells' lowest sites were unlike structures, 1.1 eV apart."], "meanings": "An adsorption energy is from the clean slab and the free atom, and is negative where the atom binds. A barrier for hopping is the highest saddle on the lowest route that was found from the adatom's lowest site to a copy of it, less that site's energy. A structure counts as rearranged, and not as a site, if an atom of the slab has left its place, or if the adatom lies over 2 Å below where it would touch the slab from above (by covalent radii).", "energies_eV": {"barrier for hopping, in the easiest direction": {"r²SCAN+rVV10": 1.021, "PBEsol": 1.333, "RPBE": 1.128}, "adsorption energy": {"r²SCAN+rVV10": -4.348, "PBEsol": -5.283, "RPBE": -4.037}}, "agreement_between_methods": ["The barrier for hopping spans 0.312 eV among these 3 methods, or 27% of their mean size.", "The adsorption energy spans 1.246 eV among these 3 methods, or 27% of their mean size.", "They agree on the sign of each energy that more than one of them gives."], "rates_per_second": {"about": "At 25, 100, 250 and 400 °C, for crossing one copy of that saddle from the site that its barrier counts from, by transition-state theory with no tunnelling or recrossing. Every method takes r²SCAN+rVV10's prefactors, which treat the adatom alone, on a held slab, as a quantum harmonic oscillator. The prefactors haven't been checked against measurements, and an error of 0.1 eV in a barrier changes a rate 49-fold at 25 °C and 5.6-fold at 400 °C.", "hopping, in the easiest direction": {"prefactor": "8.0e12, 7.9e12, 7.9e12, 7.9e12 (from vibrations of 3.1, 3.4 and 5.4 THz at the site, and 1.2 and 5.8 THz across the saddle)", "r²SCAN+rVV10": "4.4e-5, 1.3e-1, 1.2e3, 1.8e5", "PBEsol": "2.3e-10, 7.9e-6, 1.1e0, 8.2e2", "RPBE": "6.8e-7, 4.6e-3, 1.1e2, 2.8e4", "fastest_over_slowest": "1.9e5, 1.6e4, 1.0e3, 2.2e2"}}, "routes_in_r²SCAN+rVV10": {"barrier for hopping, in the easiest direction": "Routes of this height span the whole plane. On the corrected potential one of them has 2 moves, of 3.3 and 3.3 Å, and advances by (-3.6, -5.1) Å."}, "sites_and_saddles_in_r²SCAN+rVV10": {"lowest site": {"place": "0.3 Å from a threefold site", "nearest_neighbours_A": "2 Mo at 2.45, 1 Mo at 2.52", "height_over_the_clean_slab's_outermost_atom_A": 1.13, "most_displaced_atom_of_the_slab": "Mg, by 0.11 Å", "adatom's_Bader_charge_e": -0.5, "adatom's_Hirshfeld_moment_muB": 1.98, "cell's_moment_muB": 2.41, "change_in_the_work_function_eV": -0.16, "atoms_around_the_adatom_A": "Co 0.00 0.00 0.00; Mo 1.36 1.03 -1.76; Mo -0.52 -1.62 -1.76; Mo -1.50 1.06 -1.73; Mg 2.21 -1.56 -1.06; Mg 0.34 3.52 -1.04; Mg -3.21 -1.50 -1.04; Mo 0.42 -0.30 -3.83"}, "saddle of the hop": {"energy_over_the_lowest_site_eV": 1.021, "place": "0.3 Å from the site atop an atom", "nearest_neighbours_A": "1 Mo at 2.29", "height_over_the_clean_slab's_outermost_atom_A": 1.52, "most_displaced_atom_of_the_slab": "Mg, by 0.16 Å", "adatom's_Bader_charge_e": -0.32, "adatom's_Hirshfeld_moment_muB": 2.14, "cell's_moment_muB": 2.25, "change_in_the_work_function_eV": -0.25, "adatom's_rough_share_of_the_motion_along_the_path": 0.94, "atoms_around_the_adatom_A": "Co 0.00 0.00 0.00; Mo -0.27 -0.04 -2.27; Mg 2.45 -0.05 -1.46; Mg -2.93 -0.02 -1.37; Mo 0.66 -2.58 -2.09; Mo -1.18 2.52 -2.09; Mo 1.56 2.53 -2.18; Mo -2.10 -2.59 -2.20"}}, "clean_surface": {"work_function_eV": {"r²SCAN+rVV10": 4.46, "PBEsol": 4.39, "RPBE": 4.17}}, "free_atom": {"moment_muB": {"r²SCAN+rVV10": 3.0, "PBEsol": 3.0, "RPBE": 3.0}}, "notes_on_the_results": {"doubts": ["The methods give the adatom unlike spins at its lowest site, with 2.0 μB in r²SCAN+rVV10, 0.9 μB in PBEsol and 1.4 μB in RPBE."]}, "run_times": ["r²SCAN+rVV10 relaxation of a bulk metal in the DFT code (1 atoms): 9 s on 8 vCPUs (AMD EPYC).", "r²SCAN+rVV10 relaxation of a clean slab (64 atoms): 404 s on 16 vCPUs (AMD EPYC).", "search for sites and paths on the learned potential PET-OMat-S v1.0.0 (65 atoms): 210 s on 8 vCPUs (AMD EPYC).", "r²SCAN+rVV10 single points that steer the search in the DFT code, 9 runs (65 atoms): 18 to 37 s each on one H100.", "search for sites and paths on the learned potential PET-OMat-S v1.0.0, corrected to the DFT points so far, 3 runs (65 atoms): 172 to 385 s each on 8 vCPUs (AMD EPYC).", "r²SCAN+rVV10 points that settle a minimum, and its search for lower states, in the DFT code (65 atoms): 52 s on one H100.", "r²SCAN+rVV10 points that settle a saddle, and its search for lower states, in the DFT code (65 atoms): 92 s on one H100.", "r²SCAN+rVV10 single point of a clean slab, with the search for lower states, in the DFT code (64 atoms): 30 s on one H100.", "r²SCAN+rVV10 states of a free atom in the DFT code (1 atoms): 152 s on 8 vCPUs (AMD EPYC).", "r²SCAN+rVV10 single points for the adatom's vibrations in the DFT code, 2 runs (65 atoms): 49 to 83 s each on one H100.", "PBEsol relaxation of a bulk metal in the DFT code (1 atoms): 7 s on 8 vCPUs (AMD EPYC).", "PBEsol relaxation of a clean slab, 2 runs (64 atoms): 28 to 465 s each on 16 vCPUs (AMD EPYC, Intel Xeon).", "PBEsol single point of a clean slab, with the search for lower states, in the DFT code (64 atoms): 299 s on 16 vCPUs (AMD EPYC).", "PBEsol states of a free atom in the DFT code (1 atoms): 26 s on 8 vCPUs (AMD EPYC).", "PBEsol points that settle a minimum, and its search for lower states, in the DFT code (65 atoms): 29 s on one H100.", "PBEsol points that settle a saddle, and its search for lower states, in the DFT code (65 atoms): 46 s on one H100.", "RPBE relaxation of a bulk metal in the DFT code (1 atoms): 7 s on 8 vCPUs (AMD EPYC).", "RPBE relaxation of a clean slab, 2 runs (64 atoms): 32 to 222 s each on 16 vCPUs (AMD EPYC, Intel Xeon).", "RPBE single point of a clean slab, with the search for lower states, in the DFT code (64 atoms): 309 s on 16 vCPUs (AMD EPYC).", "RPBE states of a free atom in the DFT code (1 atoms): 30 s on 8 vCPUs (AMD EPYC).", "RPBE points that settle a minimum, and its search for lower states, in the DFT code (65 atoms): 31 s on one H100.", "RPBE points that settle a saddle, and its search for lower states, in the DFT code (65 atoms): 45 s on one H100."]}